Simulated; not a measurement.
{"formula": "SmIrIn2", "space_group": "Cmcm", "property": "optical response and colour of a metal", "method": {"name": "r²SCAN", "program": "our DFT code", "known_error": "In our tests on 21 metals, its reflectance near 633 nm missed the measured one by 4 percentage points in the median, but by 19 to 28 in copper, TiN and AuAl₂, and in an earlier test by 38 in VN."}, "notes": ["The spectrum is that of independent particles, without local fields or spin–orbit coupling. The free electrons' damping isn't calculated, but taken as 0.1 eV. The transitions between bands are smeared by 0.1 eV, and their lifetimes, which would smooth peaks and dips, are left out.", "A reflectance is a flat surface's at normal incidence, and the colour is that of its mirror reflection in daylight. They and ε are means over polarisations. The film is free-standing and has that mean ε, and the sunlight is AM1.5G. The sphere is far smaller than the wavelength, and a value for a range is a mean over photon energy. The dip is the lowest clear local minimum from 390 to 750 nm, and its place is only rough.", "The 4f electrons of Sm are held in the core, so every transition from or to them is missing.", "The lowest plasmon is taken as the first energy at which ε₁ rises through zero with an ε₂ under 2, or under 5 if that zero is sharp. The strongest peak of energy loss can lie far higher. Over 8 eV ε₁ often grazes zero, so the plasmon can be many eV wide, and another zero could have counted. Its energy hasn't been tested against measurement.", "The remaining notes are on the crystal's structure and ground state.", "Sm is calculated as trivalent, with its 4f electrons held in the core, so their moment and levels are left out. Its PAW file is pslibrary's, regenerated with an added f projector that was set by agreement with VASP.", "The ground state's values with spin–orbit coupling are our DFT code's without it, plus the changes that VASP finds in r²SCAN, since our DFT code can't add it with our PAW files that hold 4f electrons in the core."], "values": {"unscreened_plasma_energy_of_free_electrons_eV": 4.08, "least_unscreened_plasma_energy_over_polarisations_eV": 3.67, "polarisation_of_plasmon_and_onset": "along c", "lowest_plasmon_eV": 12.64, "interband_onset_eV": null, "reflectance_percent": {"450 nm": 53, "550 nm": 51, "633 nm": 52, "650 nm": 52}, "permittivity_at_633_nm": {"ε1": 3.6, "ε2": 19}, "dip_in_reflectance": {"wavelength_nm": 490, "reflectance_percent": 48}, "interband_ε2": {"0.5 eV": 45, "0.75 eV": 28, "1 eV": 27, "1.25 eV": 19, "1.5 eV": 18, "2 eV": 19, "3 eV": 17, "5 eV": 8.4}, "colour_CIELAB": {"L*": 77, "a*": 2, "b*": -1, "C*": 2}, "sunlight_absorbed_by_an_opaque_piece_percent": 45, "daylight_through_a_10_nm_film_percent": 24, "width_of_hyperbolic_range_eV": 0.0, "absorption_of_a_small_sphere_in_water_um2_per_um3": {"400 to 700 nm": 14, "700 to 1350 nm": 6.3}, "mean_interband_ε2_from_800_to_2500_nm": 25}, "structure": {"cell": {"a": 4.361, "b": 10.303, "c": 7.958}, "sites": [["Sm", "4c", 0, 0.0701, 0.25], ["Ir", "4c", 0, 0.7806, 0.25], ["In", "8f", 0, 0.3552, 0.0513]], "relaxed_in": "r²SCAN", "starting_structure": "a calculated one from the Materials Project"}, "ground_state": {"method": "r²SCAN", "program": "our DFT code", "energy_above_hull_meV_per_atom": 0, "magnetic_order_without_4f_moments": "none"}, "notes_on_the_results": {"notes": ["The free electrons' plasma energy is 4.08 eV (4.1 along a, 3.7 along b and 4.4 along c). The plasmon is given for light polarised along c, where the crystal conducts best. That polarisation's ε₁ first rises through zero at 1.46 eV, but with an ε₂ of 15 that is too damped to count as a plasmon. The lowest zero that is sharp, or has little loss, is the plasmon at 12.64 eV.", "For light polarised along c, the ε₂ of the transitions between bands is already over 1 at 0.3 eV, the lowest energy that is looked at, so no onset is given. A clear window, in which it stays under 1 just above the plasmon, is looked for only where the plasmon lies under 5 eV.", "At 633 nm, by axis, ε is −5.8 + 21i along a, 10 + 20i along b and 6.5 + 17i along c. Depending on the polarisation, it reflects 60% along a, 49% along b and 47% along c, a contrast of 13 points.", "The absorption of a small sphere of it in water has no strong, clear peak between 0.5 and 5 eV, but rises to 58 μm² per μm³ by 5 eV. The sphere's plasmon needs ε₁ near −3.5 and a small ε₂.", "From 4.31 eV to 5.27 eV, ε₁ is negative for one polarisation and positive for another, and that is the widest of several such stretches. But to count as hyperbolic it has to be larger in size than ε₂ in both, and no such range is 0.05 eV wide. Within that stretch it comes nearest at 4.80 eV, where ε is 2.3 + 7.9i along a, −3.0 + 8.2i along b and −1.0 + 7.7i along c."]}, "run_times": {"this_property": ["Our DFT code, r²SCAN single point with independent-particle optics (8 atoms, 400 k-points, 71 empty bands): 30 min on 4 vCPUs (AMD EPYC)."]}}